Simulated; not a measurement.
{"formula": "C11H20Cl3GaN2", "space_group": "P-1", "property": "relaxed structure and formation energy", "method": {"name": "r²SCAN+rVV10", "program": "dft", "known_error": "On molecular and organic crystals with hydrogen in our tests, none with a Hubbard U, it put 14 formation energies 0.1 eV per atom below their measured enthalpies, and made volumes 5% too small, on average. Its competing phases and elements may have used any of our builds. Put on one zero, their energies agreed within 0.13 meV per atom in nine of ten, but about one magnetic run in fifty ended in another state."}, "notes": ["The hull is built from a list of measured and predicted phases of these elements, in the same method. Most of those were relaxed by a learned potential and then loosely by DFT, which in a few left the potential's cell as it was.", "The formation energy leaves out zero-point energy, which matters with so much hydrogen.", "The cohesive energy is relative to free atoms, and not to free molecules.", "An organic compound can lie far above the hull and still keep, since its bonds change only over high barriers.", "The groups are judged by their atoms' distances, and leave out bonds to metals.", "A label such as N1 counts that element's sites, in the structure's order.", "The formation energy is relative to N₂ molecules, H₂ molecules, α-Ga, graphite and Cl₂ molecules.", "Our list of phases has no other structure of this formula, so none was compared.", "In a crystal of molecules, the gap in r²SCAN+rVV10 was typically 35 to 45% narrower than by G₀W₀ in our tests."], "structure": {"cell": {"a": 9.128, "b": 9.344, "c": 10.21, "alpha": 99.92, "beta": 97.83, "gamma": 117.96}, "sites": [["N", "2i", 0.1584, 0.1777, 0.2755], ["N", "2i", 0.249, 0.001, 0.2524], ["H", "2i", 0.0064, 0.2265, 0.0545], ["H", "2i", 0.0475, 0.6266, 0.5981], ["H", "2i", 0.0549, 0.6399, 0.8531], ["H", "2i", 0.06, 0.2871, 0.4886], ["H", "2i", 0.0891, 0.8727, 0.7536], ["H", "2i", 0.1108, 0.7464, 0.1735], ["H", "2i", 0.1638, 0.4277, 0.1607], ["H", "2i", 0.1766, 0.472, 0.4369], ["H", "2i", 0.214, 0.8026, 0.4221], ["H", "2i", 0.28, 0.6749, 0.3281], ["H", "2i", 0.3048, 0.6964, 0.0729], ["H", "2i", 0.3315, 0.8845, 0.0376], ["H", "2i", 0.3412, 0.6734, 0.6451], ["H", "2i", 0.4011, 0.5267, 0.3958], ["H", "2i", 0.428, 0.4915, 0.227], ["H", "2i", 0.4042, 0.8182, 0.805], ["H", "2i", 0.4004, 0.8846, 0.6532], ["H", "2i", 0.4292, 0.8885, 0.4071], ["H", "2i", 0.4849, 0.8886, 0.1676], ["H", "2i", 0.4278, 0.4994, 0.6363], ["Ga", "2i", 0.137, 0.1655, 0.782], ["C", "2i", 0.0365, 0.2402, 0.2697], ["C", "2i", 0.0391, 0.319, 0.1509], ["C", "2i", 0.0593, 0.35, 0.4081], ["C", "2i", 0.1066, 0.0123, 0.2471], ["C", "2i", 0.245, 0.8385, 0.2217], ["C", "2i", 0.2953, 0.8, 0.3537], ["C", "2i", 0.3346, 0.272, 0.3008], ["C", "2i", 0.3489, 0.8285, 0.1196], ["C", "2i", 0.392, 0.1598, 0.2872], ["C", "2i", 0.4372, 0.4568, 0.3235], ["C", "2i", 0.4296, 0.8037, 0.7033], ["Cl", "2i", 0.1847, 0.4224, 0.8044], ["Cl", "2i", 0.2379, 0.1069, 0.6086], ["Cl", "2i", 0.288, 0.1664, 0.9687]], "relaxed_in": "r²SCAN+rVV10", "before_relaxation": {"source": "a measured one from the Crystallography Open Database", "space_group": "P-1", "cell": {"a": 9.304, "b": 9.543, "c": 10.446, "alpha": 100.04, "beta": 94.93, "gamma": 117.3}, "sites": [["N", "2i", 0.1559, 0.1746, 0.2746], ["N", "2i", 0.2487, 0.0015, 0.2508], ["H", "2i", 0.0246, 0.2502, 0.0818], ["H", "2i", 0.0284, 0.6327, 0.5815], ["H", "2i", 0.045, 0.6477, 0.838], ["H", "2i", 0.0647, 0.2865, 0.4805], ["H", "2i", 0.0715, 0.8529, 0.7389], ["H", "2i", 0.1325, 0.758, 0.1963], ["H", "2i", 0.1458, 0.4198, 0.1775], ["H", "2i", 0.1633, 0.4448, 0.4319], ["H", "2i", 0.2481, 0.8305, 0.4213], ["H", "2i", 0.2939, 0.7069, 0.3406], ["H", "2i", 0.3039, 0.7085, 0.0833], ["H", "2i", 0.3151, 0.8649, 0.0457], ["H", "2i", 0.3642, 0.7002, 0.6676], ["H", "2i", 0.3887, 0.4989, 0.378], ["H", "2i", 0.4152, 0.4758, 0.2312], ["H", "2i", 0.4167, 0.8244, 0.805], ["H", "2i", 0.4203, 0.8837, 0.6738], ["H", "2i", 0.4241, 0.892, 0.3861], ["H", "2i", 0.4554, 0.8792, 0.1505], ["H", "2i", 0.4585, 0.5186, 0.6559], ["Ga", "2i", 0.1293, 0.1579, 0.7798], ["C", "2i", 0.0388, 0.2412, 0.2775], ["C", "2i", 0.0413, 0.3235, 0.1642], ["C", "2i", 0.0617, 0.3446, 0.4149], ["C", "2i", 0.1081, 0.0139, 0.2497], ["C", "2i", 0.2479, 0.8425, 0.2264], ["C", "2i", 0.3092, 0.8155, 0.3556], ["C", "2i", 0.3287, 0.2658, 0.2928], ["C", "2i", 0.339, 0.8219, 0.1163], ["C", "2i", 0.3867, 0.1563, 0.2784], ["C", "2i", 0.4274, 0.4468, 0.3134], ["C", "2i", 0.4377, 0.8099, 0.7166], ["Cl", "2i", 0.1766, 0.4104, 0.8122], ["Cl", "2i", 0.2372, 0.1131, 0.608], ["Cl", "2i", 0.2626, 0.1401, 0.955]]}}, "values": {"formation_energy_eV_per_atom": -0.295, "energy_above_hull_meV_per_atom": 102, "cohesive_energy_eV_per_atom": 4.3, "band_gap_eV": 4.36, "gap_is_direct": false, "least_direct_gap_eV": 4.43, "density_g_per_cm3": 1.61, "volume_Å3_per_atom": 9.92, "magnetic_order": "none", "covalent_groups_of_non_metals_per_formula_unit": {"C11H20N2": 1}, "dimensions_of_bonding": 0, "is_polar": false, "nearest_neighbours_Å": {"H–C": 1.09, "N–C": 1.35, "C–C": 1.37, "Ga–C": 1.99, "Ga–Cl": 2.19}, "neighbours": {"N1 and N2": "3 C at 1.35 to 1.48 Å", "H1, H2, H3, H4, H5, H6, H7, H8, H9, H10, H11, H12, H13, H14, H15, H16, H17, H18, H19 and H20": "1 C at 1.09 Å", "Ga": "1 C at 1.99 Å and 3 Cl (2 at 2.19 and 1 at 2.21 Å) [GaCCl₃ tetrahedron, angles 107 to 116°]", "C1 and C5": "1 H at 1.09 Å, 1 N at 1.48 Å and 2 C at 1.52 Å", "C2, C3, C6, C8, C10 and C11": "3 H at 1.09 Å and 1 C at 1.48 to 1.52 Å", "C4": "2 N at 1.35 Å (106° apart) and 1 Ga at 1.99 Å", "C7 and C9": "2 C at 1.37 to 1.48 Å and 1 N at 1.38 Å", "Cl1, Cl2 and Cl3": "1 Ga at 2.19 to 2.21 Å"}, "lowest_mixture_of_other_formulas": [{"formula": "CH4", "space_group": "I-43m", "share_of_atoms": 0.473, "formation_energy_eV_per_atom": -0.258, "structure_is_from": "the Materials Project"}, {"formula": "Ga(NH3)3Cl3", "space_group": "P-1", "share_of_atoms": 0.216, "formation_energy_eV_per_atom": -0.766, "structure_is_by_analogy": true}, {"formula": "C", "share_of_atoms": 0.203}, {"formula": "Ga(NH3)Cl3", "space_group": "Pbca", "share_of_atoms": 0.108, "formation_energy_eV_per_atom": -1.016, "structure_is_by_analogy": true}], "energy_above_that_mixture_meV_per_atom": 102}, "measured": ["Measured at an unlisted temperature: a = 9.304 Å, b = 9.543 Å, c = 10.446 Å, α = 100.04°, β = 94.93° and γ = 117.30° (Marion et al., Organometallics, 2007; COD 4073329). The relaxed volume is 7.9% smaller. In the measured cell, the relaxed fractional coordinates put every atom but H within 0.26 Å of its measured place, and every H within 0.31 Å. A measured place of H is often rough, above all where it was found with X-rays, which hardly see H and put it too near the atom that it is bonded to."], "notes_on_the_results": {"notes": ["DFT reaches this structure both by itself and after a learned potential has taken the relaxation's first steps. No distortion of lower symmetry was looked for, except any that an order of spins or orbitals brings, so the crystal may be unstable against one.", "Its volume ends 8% smaller than in the measured structure from which it began. The calculation leaves out thermal and zero-point expansion.", "The strongest bonds, judged by their lengths, form separate GaC₁₁N₂H₂₀Cl₃ groups, and the shortest contact between those is H–H at 2.25 Å. Between atoms other than H it is C–Cl at 3.27 Å.", "No moments survive from a start with parallel spins.", "The band gap is indirect, from the zone-boundary point k = (0.5, −0.5, 0) to the zone-boundary point k = (0.5, 0, 0). The least direct gap lies at a point near k = (−0.41, 0.07, 0.15). Here k is in the reciprocal axes of the conventional cell."]}, "run_times": {"relaxation_and_ground_state": ["The learned potential PET-MAD, first guess at the structure, which DFT may not use (74 atoms): 46 s on 4 vCPUs (AMD EPYC).", "r²SCAN+rVV10 single point, 2 runs (74 atoms, 18 k-points, spin-polarised): 29 to 51 s each on 16 vCPUs (Intel Xeon).", "r²SCAN+rVV10 relaxation, 5 runs (74 atoms): from 17 s (8 k-points, 2 steps) to 68 s (18 k-points, 11 steps) on 16 vCPUs, summing to 2.9 min.", "r²SCAN+rVV10 single point with band energies, 3 runs (74 atoms, 18 k-points): from 32 s (bands at 30 k-points) to 76 s (bands at 74 k-points) on 16 vCPUs (Intel Xeon), summing to 2.9 min.", "Together these used 1.9 vCPU-hours."]}}